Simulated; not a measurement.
{"formula": "Ba2AlSnS5", "space_group": "Cmc2_1", "property": "Bader charges", "method": {"name": "r²SCAN+rVV10, with Bader's analysis of the density", "program": "our DFT code", "known_error": "In our tests on over 100 crystals, our DFT code's and VASP's mean charges of an element differed by 0.01 e in the median, and by about 0.3 e at most, in perchlorates, where our DFT code's match a calculation with all the electrons."}, "notes": ["Sites are numbered by element in the order of the structure's list, and are given only where an element's atoms differ by 0.05 e or more.", "A Bader charge is not an oxidation state: in a salt it's usually smaller, and in an alloy it also counts how the atoms share the space.", "Our own script averages the atoms' charges, and gives any maximum of the density on a bond between two like atoms of a non-metal or metalloid to those atoms.", "Electrons between the atoms, as in an electride, count as an atom's unless the density has a maximum there.", "The values leave out spin–orbit coupling."], "caution": "The crystal's structure or ground state is in some doubt; see the notes after the results.", "values": {"mean_charges_e": {"Ba": 1.48, "Al": 2.32, "Sn": 1.32, "S": -1.32}, "charges_of_unlike_sites_e": {"S1": -1.49, "S2": -1.12, "S3": -1.31, "S4": -1.2, "S5": -1.49}, "mean_basin_volumes_Å3": {"Ba": 25.7, "Al": 5.5, "Sn": 18.7, "S": 31.2}}, "structure": {"cell": {"a": 4.007, "b": 17.996, "c": 12.853}, "sites": [["Ba", "4a", 0, 0.1134, 0], ["Ba", "4a", 0, 0.1308, 0.363], ["Al", "4a", 0, 0.4434, 0.2538], ["Sn", "4a", 0, 0.2097, 0.6547], ["S", "4a", 0, 0.0376, 0.6622], ["S", "4a", 0, 0.289, 0.0177], ["S", "4a", 0, 0.3208, 0.3032], ["S", "4a", 0, 0.3478, 0.6791], ["S", "4a", 0, 0.4971, 0.9045]], "relaxed_in": "r²SCAN+rVV10", "starting_structure": "a calculated one from the Alexandria database"}, "ground_state": {"method": "r²SCAN+rVV10", "program": "our DFT code", "energy_above_hull_meV_per_atom": 75, "magnetic_order": "antiferromagnetic", "kind_of_order_is_decided_in_this_method": false}, "notes_on_the_results": {"notes": ["The remaining notes are on the crystal's structure and ground state.", "The magnetic order is undecided, since the lowest states are too close to rank with confidence. Only some starts reach its moments, and DFT often gives such a metal moments that the real one lacks, so this one's may not be real.", "The ground state's bands, in r²SCAN+rVV10, touch or overlap only slightly, and that functional can close a real gap."]}, "run_times": {"this_property": ["Our DFT code, r²SCAN+rVV10 single point with Bader charges (36 atoms, 96 k-points, spin-polarised): 2.7 min on 16 vCPUs (AMD EPYC)."]}}